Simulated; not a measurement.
{"formula": "Fe3RhIr3", "space_group": "P6_3/m", "property": "Mössbauer parameters", "of": {"nucleus": "193Ir"}, "method": {"name": "r²SCAN", "program": "dft", "known_error": "These runs use the DFT code's usual PAW data, as the ground state did."}, "notes": ["The hyperfine field rests on the calculated magnetic order, leaves out its orbital and dipolar parts, which can be as large, and isn't given as a value. It has hardly been tested at this nucleus, and may be several times off.", "Spin–orbit coupling is left out, which can move the gradients at and beside Ir. In our tests it moved some heavy elements' by next to nothing, and Bi's in Bi₂Se₃ by over half.", "The gradients are those of the magnetic state, whose order, uneven filling of the orbitals or slight distortion can give a site a gradient or an asymmetry that the structure's symmetry forbids.", "The remaining notes are on the crystal's structure and ground state.", "r²SCAN puts the magnetic metals Cr, Fe and Co too low in energy beside many of their compounds, so one that has been made can seem unstable, most of all where that element is among its competing phases.", "A non-collinear magnetic order, of which none was calculated, may be lower.", "r²SCAN can give a metal moments that are too large, or that the real one lacks, and can choose the wrong order."], "caution": "The crystal's structure or ground state is in some doubt; see the notes after the results.", "structure": {"cell": {"a": 7.076, "c": 4.332}, "sites": [["Fe", "6h", 0.4714, 0.0949, 0.25], ["Rh", "2c", "1/3", "2/3", 0.25], ["Ir", "6h", 0.0386, 0.7952, 0.25]], "relaxed_in": "r²SCAN", "starting_structure": "a calculated one from the Alexandria database"}, "values": {"sites": {"Ir": {"isomer_shift_mm_per_s": 0.5, "quadrupole_splitting_mm_per_s": 0.31, "Vzz_1e21_V_per_m2": 1.92, "asymmetry": 0.53, "Vzz_axis": "at 85° to its shortest bond (to Fe)", "contact_hyperfine_field_T": null}}}, "ground_state": {"method": "r²SCAN", "program": "dft", "energy_above_hull_meV_per_atom": 103, "magnetic_order": "antiferromagnetic"}, "notes_on_the_results": {"notes": ["The parameters are for atoms at rest. Velocities are for the γ ray of 73 keV. The splitting has the sign of eQVzz, for the ground level's tabulated quadrupole moment Q of +751 mb (Stone, IAEA, INDC(NDS)-0833, 2021).", "At Ir, a coarser mesh of k-points changes the quadrupole splitting by 0.02 mm/s.", "At Ir the calculation gives a contact hyperfine field of size 42.7 T.", "By Löwdin's projections in the DFT code, Ir's d orbitals hold 8.00 electrons, and dxy + dx²−y² − (dxz + dyz)/2 − dz² is −0.02, with z along the axis of Vzz. These counts move charge from anions to cations, so they compare only between sites with like neighbours, and to about 0.03 electron. A positive imbalance makes Vzz more positive, but uneven p orbitals, which aren't counted, often outweigh it.", "The isomer shift is against Ir metal, from the density at the nucleus by a straight line that is fitted to the measured shifts of 7 sites. So few sites make the known error itself unsure, and five of them are complex ions, which we calculated in salts of our own choice.", "The remaining notes are on the crystal's structure and ground state.", "In its magnetic order, a distortion shifts atoms by up to 0.02 Å, which is averaged out in the structure that is given."]}, "run_times": {"this_property": ["r²SCAN single point with electric field gradients (28 atoms, 288 k-points, spin-polarised): 2.0 min on 16 vCPUs (Intel Xeon).", "r²SCAN single point with electric field gradients on a coarser k-mesh as a check (28 atoms, 144 k-points, spin-polarised): 2.3 min on 16 vCPUs (Intel Xeon).", "r²SCAN single point (28 atoms, 294 k-points, spin-polarised): 61 s on 16 vCPUs (AMD EPYC).", "Together these used 85 vCPU-minutes."]}}